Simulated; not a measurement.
{"formula": "Ni3Fe(PO4)4", "space_group": "Pm", "property": "magnetic moments under pressure", "method": {"name": "r²SCAN+U (U = 2.4 eV on Ni and 2.5 eV on Fe), from cells of slightly less and more volume with the shape and atoms relaxed, at 0 K", "program": "dft", "known_error": "In our tests of r²SCAN on three strongly magnetic metals, the net moment's fall with pressure was within 12% of the measured one in two of them, but three times too small in YFe₂, and in 29 crystals whose d ln m/d ln V was 1 or more, another meta-GGA found no magnetic order in half, and typically differed by a factor of two in the rest."}, "notes": ["The remaining notes are on the crystal's structure and ground state.", "r²SCAN+U can choose the wrong magnetic order, or give one to a crystal that really has none."], "caution": "The crystal's structure or ground state is in some doubt; see the notes after the results.", "values": {"log_moment_slope_with_log_volume": 0.72, "hydrostatic_bulk_modulus_GPa": 64.7}, "structure": {"cell": {"a": 4.713, "b": 5.69, "c": 9.635, "beta": 90.23}, "sites": [["Ni", "1a", 0, 0, 0], ["Ni", "1a", 0.3647, 0, 0.5021], ["Ni", "1b", 0.5002, 0.5, 0.9514], ["Fe", "1b", 0.8721, 0.5, 0.4532], ["P", "1a", 0.5431, 0, 0.8188], ["P", "1a", 0.8235, 0, 0.3171], ["P", "1b", 0.0476, 0.5, 0.1311], ["P", "1b", 0.32, 0.5, 0.6406], ["O", "1a", 0.1439, 0, 0.3383], ["O", "1a", 0.2224, 0, 0.8379], ["O", "1a", 0.5988, 0, 0.6632], ["O", "1a", 0.767, 0, 0.1613], ["O", "1b", 0.1021, 0.5, 0.2866], ["O", "1b", 0.2564, 0.5, 0.7949], ["O", "1b", 0.635, 0.5, 0.6147], ["O", "1b", 0.7267, 0.5, 0.1121], ["O", "2c", 0.165, 0.2921, 0.5647], ["O", "2c", 0.2012, 0.2897, 0.0592], ["O", "2c", 0.6735, 0.2102, 0.3903], ["O", "2c", 0.6983, 0.2095, 0.8915]], "relaxed_in": "r²SCAN+U (U = 2.4 eV on Ni and 2.5 eV on Fe)", "starting_structure": "a calculated one from the Alexandria database"}, "ground_state": {"method": "r²SCAN+U", "program": "dft", "energy_above_hull_meV_per_atom": 117, "magnetic_order": "ferromagnetic"}, "notes_on_the_results": {"notes": ["With 2% less and more volume (steps of 0.02 in ln V), and the shape and atoms relaxed, in the same magnetic order, the pressure changes by +1.37 and −1.22 GPa, which is a bulk modulus of 64.7 GPa. Each 1% of volume changes a by 0.35%, b by 0.32% and c by 0.33%, and the angles too.", "The integral of the spin density's size, which is 0.43 μB per atom, changes by −1.40% when squeezed and by +1.46% when stretched, so d ln m/d ln V is 0.72. The net moment doesn't change.", "The remaining notes are on the crystal's structure and ground state.", "The ground state's Fermi level lies about 0.7 eV below a gap of about 1.7 eV, with 3 holes between them for every 24 atoms.", "The crystal comes out as a metal with its U, which suits insulators: a U favours moments, and an order of charges or orbitals that would open a gap can be missed."]}, "run_times": {"this_property": ["r²SCAN+U relaxation in a fixed cell, 7 runs (24 atoms, 378 k-points, spin-polarised): from 2.5 min (3 steps) to 6.3 min (6 steps) on 16 vCPUs, summing to 27 min."]}}